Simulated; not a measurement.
{"formula": "Ag2BiF6", "space_group": "C2/m", "property": "effective masses", "method": {"name": "r²SCAN without spin–orbit coupling or phonons, as the bare bands' conductivity masses, averaged over each edge's carriers at 300 K", "program": "The DFT code and BoltzTraP2 26.3.1"}, "notes": ["A carrier's mass is the harmonic mean over directions.", "The distance to the next band is the least at one k-point, among the states within 0.1 eV of the edge.", "A density-of-states mass is that of one band with both spins which would hold as many carriers.", "The moments are held in their order, which a real crystal may have lost at 300 K. Another order, even of nearly the same energy, can halve or double a heavy mass.", "Values are capped at 50 mₑ. A heavier mass is only rough, and the interpolation's noise can make it far too light.", "Coordinates of k are in the reciprocal axes of the conventional cell.", "The remaining notes are on the crystal's structure and ground state.", "r²SCAN can choose the wrong magnetic order, or give one to a crystal that really has none."], "caution": "Some of these results are doubtful; see the notes after them.", "structure": {"cell": {"a": 12.197, "b": 4.108, "c": 7.295, "beta": 125.22}, "sites": [["Ag", "4i", 0.1752, 0, 0.6228], ["Bi", "2a", 0, 0, 0], ["F", "4i", 0.0265, 0, 0.7049], ["F", "4i", 0.2109, 0, 0.3397], ["F", "4i", 0.3804, 0, 0.9551]], "relaxed_in": "r²SCAN", "starting_structure": "a calculated one from the Alexandria database"}, "values": {"electron_mass_mₑ": 9.4, "electron_masses_by_direction_mₑ": {"along c": 5.2, "normal to the bc plane": 9.1, "along b": "over 50"}, "electron_density_of_states_mass_mₑ": 10, "effective_density_of_conduction_states_at_300_K_per_cm3": 8.1e+20, "conduction_bottom_at": "zone-boundary point k = (0.5, 0.5, −0.5)", "distance_to_the_next_conduction_band_of_its_spin_eV": 3.47, "distance_to_the_conduction_bottom_of_the_other_spin_eV": 3.43, "hole_mass_mₑ": 5.0, "hole_masses_by_direction_mₑ": {"at 10° from c": 3.0, "at 10° from the normal to the bc plane": 4.8, "along b": 17}, "hole_density_of_states_mass_mₑ": 6.0, "effective_density_of_valence_states_at_300_K_per_cm3": 3.7e+20, "valence_top_at": "zone-boundary point k = (0.5, 0.5, −0.5)", "distance_to_the_next_valence_band_of_its_spin_eV": 0.34, "distance_to_the_valence_top_of_the_other_spin_eV": 0.3}, "ground_state": {"method": "r²SCAN", "program": "dft", "energy_above_hull_meV_per_atom": 70, "magnetic_order": "ferromagnetic", "kind_of_order_is_decided_in_this_method": false}, "notes_on_the_results": {"notes": ["Electrons, whose edge lies at the zone-boundary point k = (0.5, 0.5, −0.5): 5.23 mₑ along c, 9.09 normal to the bc plane and 60 along b, with a harmonic mean of 9.44. Their density-of-states mass, that of one band with both spins which would hold as many carriers as all their valleys do, is 10.1 mₑ. At the edge's own wavevector, the next band of its spin lies 4.51 eV higher. Among the states within 0.1 eV of the edge, that vertical distance falls to about 3.47 eV. The other spin's edge lies about 3.43 eV higher.", "The gap of these bands, 0.35 eV, is well under HSE06's, 0.81, so their edges may be other states than the real ones, or have other shapes.", "The remaining notes are on the crystal's structure and ground state.", "The magnetic order is undecided, since the lowest states are too close to rank with confidence.", "The gap depends on the order: in r²SCAN and on the same k-points, another state, with opposed spins and no net moment, has a gap that is 0.11 eV wider.", "Without a U, the gap in r²SCAN of a compound with moments on an open d shell can be several times too narrow."], "on_the_method": {"known_error": "We have no test on magnets or on bands as narrow as its electrons' and holes', whose masses depend strongly on the functional, and whose real carriers often hop as small polarons."}}, "run_times": {"this_property": ["r²SCAN single point with band energies, 5 runs (9 atoms, 300 k-points, spin-polarised): from 14 s (bands at 111 k-points) to 27 s (bands at 320 k-points) on 16 vCPUs (AMD EPYC), summing to 98 s.", "BoltzTraP2, band interpolation and Boltzmann transport (9 atoms, 5 bands, 474 irreducible k-points): 8 s on 4 vCPUs (Intel Xeon).", "Together these used 27 vCPU-minutes."]}}